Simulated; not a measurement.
{"formula": "Tl2Sc2SnS6", "space_group": "C2/m", "property": "effective masses", "method": {"name": "r²SCAN+rVV10 without spin–orbit coupling or phonons, as the bare bands' conductivity masses, averaged over each edge's carriers at 300 K", "program": "The DFT code and BoltzTraP2 26.3.1", "known_error": "In our tests against HSE06 with spin–orbit coupling, r²SCAN's mean masses were 8% off for the electrons of 12 semiconductors and 13% off for the holes of nine, which were mostly too light."}, "notes": ["A carrier's mass is the harmonic mean over directions.", "The distance to the next band is the least at one k-point, among the states within 0.1 eV of the edge.", "Spin–orbit coupling on its heavy atoms can change the masses markedly.", "Coordinates of k are in the reciprocal axes of the conventional cell.", "The remaining notes are on the crystal's structure and ground state.", "Without spin–orbit coupling, a narrow gap in r²SCAN+rVV10 of a compound of Sb, Te, Hg or Tl can be too wide as well as too narrow."], "structure": {"cell": {"a": 6.459, "b": 11.214, "c": 7.849, "beta": 106.27}, "sites": [["Tl", "4g", 0, 0.1685, 0], ["Sc", "4h", 0, 0.3316, 0.5], ["Sn", "2c", 0, 0, 0.5], ["S", "4i", 0.2648, 0, 0.311], ["S", "8j", 0.2314, 0.1644, 0.6902]], "relaxed_in": "r²SCAN+rVV10", "starting_structure": "a calculated one from the Alexandria database"}, "values": {"electron_mass_mₑ": 0.64, "electron_masses_by_direction_mₑ": {"at 4° from a": 0.46, "along b": 0.47, "at 4° from the normal to the ab plane": 2.8}, "electron_density_of_states_mass_mₑ": 1.2, "effective_density_of_conduction_states_at_300_K_per_cm3": 3.5e+19, "conduction_bottom_at": "near k = (0.66, 0, −0.48)", "distance_to_the_next_conduction_band_eV": 1.27, "hole_mass_mₑ": 0.59, "hole_masses_by_direction_mₑ": {"at 3° from the normal to the ab plane": 0.26, "at 3° from a": 1.0, "along b": 3.1}, "hole_density_of_states_mass_mₑ": 1.2, "effective_density_of_valence_states_at_300_K_per_cm3": 3.3e+19, "valence_top_at": "zone-boundary point k = (0, 0, 0.5)", "distance_to_the_next_valence_band_eV": 0.61}, "ground_state": {"method": "r²SCAN+rVV10", "program": "dft", "energy_above_hull_meV_per_atom": 26, "magnetic_order": "none"}, "run_times": {"this_property": ["r²SCAN+rVV10 single point with band energies, 5 runs (11 atoms, 80 k-points): from 7 s (bands at 72 k-points) to 16 s (bands at 273 k-points) on 16 vCPUs, summing to 61 s.", "r²SCAN+rVV10 single point with band energies (11 atoms, 80 k-points, bands at 2 k-points): 15 s on 4 vCPUs (Intel Xeon).", "BoltzTraP2, band interpolation and Boltzmann transport (11 atoms, 2 bands, 551 irreducible k-points): 5 s on 4 vCPUs (AMD EPYC).", "Together these used 18 vCPU-minutes."]}}